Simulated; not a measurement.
{"formula": "AgGaS2", "space_group": "I-42d", "property": "relaxed structure and ground state", "method": {"name": "optB88-vdW", "program": "VASP 6.6.1", "in_general": "The crystal is relaxed with density functional theory in VASP, a plane-wave PAW code, using optB88-vdW, a nonlocal van der Waals functional, with spin. DFT starts from a learned potential's guess (PET-MAD or PET-OMat) where that lies near the starting structure, and from the starting structure too where the guess goes far. A few collinear magnetic orders are tried wherever a moment survives, and the relaxation keeps the starting symmetry unless such an order lowers it. All this is at 0 K, for perfectly ordered crystals, without zero-point energy, spin–orbit coupling or a Hubbard U. VASP gives the energies, forces and stresses, and our own optimiser moves the atoms and the cell, with the stress corrected for the finite cutoff."}, "structure": {"cell": {"a": 5.789, "c": 10.51}, "sites": [["Ag", "4a", 0, 0, 0], ["Ga", "4b", 0, 0, 0.5], ["S", "8d", 0.2862, 0.25, 0.125]], "relaxed_in": "optB88-vdW", "starting_structure": "a measured one from the Crystallography Open Database", "before_relaxation": {"space_group": "I-42d", "cell": {"a": 5.743, "c": 10.26}, "sites": [["Ag", "4a", 0, 0, 0], ["Ga", "4b", 0, 0, 0.5], ["S", "8d", 0.28, 0.25, 0.125]]}}, "values": {"volume_Å3_per_atom": 22.02, "density_g_per_cm3": 4.56, "formation_energy_eV_per_atom": -0.545, "band_gap_eV": 0.87, "least_direct_gap_eV": 0.87, "magnetic_order": "none"}, "measured": ["Measured at an unlisted temperature: a = 5.743 Å and c = 10.260 Å (Hahn et al., Zeitschrift für anorganische und allgemeine Chemie, 1953; COD 1509348). The relaxed volume is 4.1% larger. In the measured cell, the relaxed fractional coordinates put every atom within 0.04 Å of its measured place."], "notes_on_the_results": {"notes": ["Relaxed AgGaS₂: space group I-42d, 8 atoms in the primitive cell, 22.02 Å³ per atom, 4.56 g/cm³", "Neighbours: Ag has 4 S at 2.56 Å [AgS₄ tetrahedron, angles 105 to 118°]. Ga has 4 S at 2.31 Å [GaS₄ tetrahedron]. S has 2 Ga at 2.31 Å (115° apart) and 2 Ag at 2.56 Å. The shortest Ag–Ag distance is 3.91 Å, Ag–Ga 3.91 Å and Ga–Ga 3.91 Å.", "Formation energy: −0.545 eV per atom, from fcc Ag (space group Fm-3m), α-Ga (space group Cmce) and orthorhombic S₈ (space group Fddd).", "Magnetism: no moments survive from a start with parallel spins.", "Band gap (optB88-vdW): 0.87 eV, direct, at Γ."]}, "run_times": {"this_calculation": ["VASP, optB88-vdW single point, 3 runs (8 atoms): from 26 s (32 k-points, spin-polarised, light settings) to 67 s (5×5×5 k-mesh) on 16 vCPUs (AMD EPYC), summing to 2.5 min.", "The learned potential PET-OMat, finite-difference Hessian to precondition DFT's relaxation (8 atoms): 12 s on 4 vCPUs (AMD EPYC).", "VASP, optB88-vdW relaxation (8 atoms, 75 k-points, 3 steps): 6.5 min on 16 vCPUs (Intel Xeon).", "VASP, optB88-vdW single point with band energies (8 atoms, 5×5×5 k-mesh, bands at 97 k-points): 67 s on 16 vCPUs (AMD EPYC).", "Together these used 2.7 vCPU-hours."]}}